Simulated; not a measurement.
{"formula": "Tl2Cd2(SO4)3", "space_group": "P2_13", "property": "the elastic constants, and the bulk, shear and Young's moduli", "method": {"name": "small strains, starting from the crystal as relaxed in vdW-DF3-opt2", "program": "VASP 6.6.1", "run_in": "vdW-DF3-opt2", "as_run": ["VASP strained the relaxed crystal, in vdW-DF3-opt2."], "in_general": "The cell is strained slightly along each independent direction, its atoms are relaxed, and the elastic constants are read from the stresses, in the ground state's own method and magnetic order. The moduli are Hill's means for a dense polycrystal at 0 K. They say how a perfect crystal gives at first, and nothing of when it yields or breaks. Our DFT code, VASP or ABINIT gives the forces and stresses, and our own scripts fit the constants to them. Outside our DFT code they also relax the atoms, and they correct VASP's stress for its cutoff."}, "notes": ["VASP strained the relaxed crystal, in vdW-DF3-opt2."], "caution": "Some of these results are doubtful; see the notes after them.", "values": {"bulk_modulus_in_GPa": null, "shear_modulus_in_GPa": null, "Young's_modulus_in_GPa": null}, "structure": {"cell": {"a": 10.343}, "sites": [["Tl", "4a", 0.0587, 0.0587, 0.0587], ["Tl", "4a", 0.8195, 0.8195, 0.8195], ["Cd", "4a", 0.3371, 0.3371, 0.3371], ["Cd", "4a", 0.5829, 0.5829, 0.5829], ["S", "12b", 0.0147, 0.2289, 0.3784], ["O", "12b", 0.0239, 0.5946, 0.1615], ["O", "12b", -0.0024, 0.0524, 0.765], ["O", "12b", 0.0287, 0.8219, 0.2222], ["O", "12b", 0.0996, 0.844, 0.7332]], "relaxed_in": "vdW-DF3-opt2", "starting_structure": "a measured one from the Crystallography Open Database"}, "notes_on_the_results": {"notes": ["Stiffness: a strain of about 1% moves atoms by up to 0.38 Å, too far for the stresses to be taken as linear in it, so there are no reliable elastic constants. The crystal is very soft along that motion, or unstable. Atoms of the site O2 move furthest, one of them roughly along [1−1−1], under the strain ε₂ = +1%, ε₅ = −1.5%.", "A linear fit to the stresses all the same gives, in GPa, C₁₁ = 59.1, C₁₂ = 17.0, C₄₄ = 15.0 (atoms relaxed under strains of about 1%). Hill's mean of those gives a bulk modulus of 31.0 GPa and a shear modulus of 17.2 GPa. These numbers may be far off, and don't count as results."]}, "run_times": {"this_calculation": ["The learned potential PET-OMat, finite-difference Hessian to precondition DFT's relaxation, 2 runs (76 atoms): 83 to 84 s each on 4 vCPUs (AMD EPYC).", "VASP, vdW-DF3-opt2 relaxation in a fixed cell for the elastic constants, unconverged (76 atoms, 3×3×3 k-mesh, 26 steps): 4.9 h on 32 vCPUs (AMD EPYC).", "VASP, vdW-DF3-opt2 single point for the elastic constants (76 atoms, 3×3×3 k-mesh): 17 min on 32 vCPUs (AMD EPYC).", "VASP, vdW-DF3-opt2 relaxation in a fixed cell for the elastic constants (76 atoms, 3×3×3 k-mesh, 6 steps): 1.7 h on 32 vCPUs (AMD EPYC).", "Together these used 219 vCPU-hours."]}}